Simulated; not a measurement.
{"formula": "Pb(OH)Cl", "space_group": "C2/m", "property": "Seebeck coefficient against doping and temperature", "of": {"carriers": "holes"}, "method": {"name": "Boltzmann equation at a constant relaxation time, on r²SCAN's bands with spin–orbit coupling and without rVV10", "program": "The DFT code and BoltzTraP2 26.3.1", "known_error": "In our only tests with gaps over 1 eV in r²SCAN, on three oxides and TiCoSb, whose gaps reach 2.2 eV, it fell short of all 14 measured coefficients, typically by a third."}, "notes": ["BoltzTraP2 interpolated the bands from 323 k-points that symmetry leaves distinct, and misses further points near the edges by about 1 meV.", "Each mass is that of one parabolic band with as many holes and the same conductivity or Seebeck coefficient.", "The values without an axis are for grains of all orientations side by side. In so low a symmetry the axes are the conductivity's principal ones, which are found anew at each doping and temperature.", "While one sign of carrier conducts, the coefficient depends on how the relaxation time changes with energy, and not on its length. The second set of values has scattering in proportion to the density of states, which in doped crystals missed measurements by more, nearly always falling short, and sometimes had the wrong sign.", "The highest power factor is sought among the dopings of 10¹⁷ to 10²¹ per cm³ that give the coefficient the carriers' own sign, and leave the Fermi level within 0.5 eV of the gap.", "Doping only moves the Fermi level in the static crystal's bands, which is crude at 10²¹ per cm³. Phonon drag and polarons are left out, and whether the crystal can be so doped or so heated isn't calculated.", "The remaining notes are on the crystal's structure and ground state.", "The gap in r²SCAN+rVV10 is typically 20 to 30% too narrow, by our tests.", "With spin–orbit coupling a gap in r²SCAN+rVV10 is usually too narrow, so it needn't be nearer the real one than the gap without."], "values": {"net_doping_per_cm3": [1e+18, 1e+19, 1e+20, 1e+21], "seebeck_coefficient_microvolt_per_K": {"300 K": [608, 410, 215, 58], "600 K": [683, 484, 288, 106], "900 K": [727, 529, 331, 143]}, "seebeck_coefficient_with_scattering_by_density_of_states_microvolt_per_K": {"300 K": [572, 374, 180, 36], "600 K": [645, 447, 250, 74], "900 K": [688, 490, 292, 104]}, "seebeck_coefficient_by_axis_microvolt_per_K": {"best conducting": {"300 K": [604, 406, 212, 56], "600 K": [677, 479, 282, 98], "900 K": [718, 520, 322, 131]}, "second": {"300 K": [641, 443, 249, 87], "600 K": [725, 527, 330, 142], "900 K": [767, 568, 370, 176]}, "third": {"300 K": [600, 402, 204, 2], "600 K": [656, 458, 260, 90], "900 K": [728, 530, 335, 179]}}, "conductivity_over_relaxation_time_1e18_per_ohm_m_s": {"300 K": [0.022, 0.22, 2.1, 16], "600 K": [0.018, 0.18, 1.7, 14], "900 K": [0.015, 0.15, 1.4, 12]}, "conductivity_over_relaxation_time_by_axis_1e18_per_ohm_m_s": {"best conducting": {"300 K": [0.053, 0.53, 5.1, 37], "600 K": [0.042, 0.42, 4.1, 32], "900 K": [0.034, 0.34, 3.3, 27]}, "second": {"300 K": [0.0069, 0.069, 0.71, 8.3], "600 K": [0.0077, 0.077, 0.78, 8.2], "900 K": [0.0077, 0.077, 0.77, 7.7]}, "third": {"300 K": [0.0052, 0.052, 0.51, 2.5], "600 K": [0.0036, 0.036, 0.35, 2.1], "900 K": [0.0028, 0.028, 0.27, 2.1]}}, "fermi_level_below_the_valence_band_top_eV": {"300 K": [-0.13, -0.07, 0.0, 0.12], "600 K": [-0.3, -0.18, -0.06, 0.11], "900 K": [-0.5, -0.32, -0.14, 0.08]}, "conductivity_mass_in_electron_masses": {"300 K": [1.3, 1.3, 1.3, 1.8], "600 K": [1.6, 1.6, 1.6, 2.0], "900 K": [1.9, 1.9, 1.9, 2.3]}, "seebeck_mass_in_electron_masses": {"300 K": [2.4, 2.4, 2.4, 2.0], "600 K": [2.2, 2.2, 2.1, 1.9], "900 K": [2.0, 2.0, 2.0, 1.9]}, "highest_power_factor_over_relaxation_time_1e10_W_per_m_K2_s": {"300 K": 11, "600 K": 20, "900 K": 26}, "doping_at_that_power_factor_per_cm3": {"300 K": 2e+20, "600 K": 4e+20, "900 K": 6e+20}, "seebeck_coefficient_at_that_power_factor_microvolt_per_K": {"300 K": 164, "600 K": 174, "900 K": 179}, "gap_of_these_bands_eV": 2.99}, "structure": {"cell": {"a": 10.811, "b": 3.996, "c": 7.202, "beta": 117.46}, "sites": [["Pb", "4i", 0.1716, 0, 0.2379], ["O", "4i", 0.2002, 0, 0.5875], ["H", "4i", 0.1177, 0, 0.6078], ["Cl", "4i", 0.4334, 0, 0.1928]], "relaxed_in": "r²SCAN+rVV10", "starting_structure": "a measured one from the Crystallography Open Database"}, "ground_state": {"method": "r²SCAN+rVV10", "program": "dft", "energy_above_hull_meV_per_atom": 0, "magnetic_order": "none"}, "notes_on_the_results": {"notes": ["The bands have a gap of 2.99 eV, against a gap of 3.30 eV without spin–orbit coupling.", "Within 0.3 eV of their top, the valence bands have maxima at the zone-boundary point k = (1, 0, −0.5) (one valley). Here k is in the reciprocal axes of the conventional cell. Valleys with a barrier of under 15 meV between them count as one."]}, "run_times": {"this_property": ["r²SCAN single point, 2 runs (8 atoms): 6 s (72 k-points) and 9 s (288 k-points) on 4 vCPUs (AMD EPYC).", "r²SCAN single point with band energies, 3 runs (8 atoms, 72 k-points): from 7 s (bands at 29 k-points) to 11 s (bands at 150 k-points) on 4 vCPUs (AMD EPYC), summing to 25 s.", "r²SCAN+SOC single point with band energies, 3 runs (8 atoms, 72 k-points): from 12 s (bands at 129 k-points) to 23 s (bands at 137 k-points) on 16 vCPUs (Intel Xeon), summing to 53 s.", "BoltzTraP2, band interpolation and Boltzmann transport (8 atoms, 6 bands, 323 irreducible k-points): 6 s on 4 vCPUs (AMD EPYC).", "BoltzTraP2, band interpolation and search for valleys (8 atoms, 6 bands, 323 irreducible k-points): 4 s on 4 vCPUs (AMD EPYC).", "Together these used 17 vCPU-minutes."]}}